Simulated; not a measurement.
{"formula": "CuNb2S6", "space_group": "C2/m", "property": "optical response and colour of a metal", "method": {"name": "r²SCAN+rVV10", "program": "dft", "known_error": "In our tests on 21 metals, its reflectance near 633 nm missed the measured one by 4 percentage points in the median, but by 19 to 28 in copper, TiN and AuAl₂, and in an earlier test by 38 in VN."}, "notes": ["The spectrum is that of independent particles, without local fields or spin–orbit coupling. The free electrons' damping isn't calculated, but taken as 0.1 eV. The transitions between bands are smeared by 0.1 eV, and their lifetimes, which would smooth peaks and dips, are left out.", "A reflectance is a flat surface's at normal incidence, and the colour is that of its mirror reflection in daylight. They and ε are means over polarisations. The film is free-standing and has that mean ε, and the sunlight is AM1.5G. The sphere is far smaller than the wavelength, and a value for a range is a mean over photon energy.", "Local fields would change ε most for light polarised perpendicular to its layers.", "The lowest plasmon is taken as the first energy at which ε₁ rises through zero with an ε₂ under 2, or under 5 if that zero is sharp. The strongest peak of energy loss can lie far higher. Over 8 eV ε₁ often grazes zero, so the plasmon can be many eV wide, and another zero could have counted. Its energy hasn't been tested against measurement."], "values": {"unscreened_plasma_energy_of_free_electrons_eV": 1.86, "least_unscreened_plasma_energy_over_polarisations_eV": 0.91, "polarisation_of_plasmon_and_onset": "in the direction in which the crystal conducts best", "lowest_plasmon_eV": 9.47, "interband_onset_eV": null, "reflectance_percent": {"450 nm": 33, "550 nm": 39, "633 nm": 36, "650 nm": 35}, "permittivity_at_633_nm": {"ε1": 11, "ε2": 8.4}, "interband_ε2": {"0.5 eV": 8.2, "0.75 eV": 12, "1 eV": 15, "1.25 eV": 7.3, "1.5 eV": 4.0, "2 eV": 8.8, "3 eV": 6.9, "5 eV": 13}, "colour_CIELAB": {"L*": 68, "a*": -1, "b*": 6, "C*": 6}, "sunlight_absorbed_by_an_opaque_piece_percent": 65, "daylight_through_a_10_nm_film_percent": 38, "width_of_hyperbolic_range_eV": 0.06, "absorption_of_a_small_sphere_in_water_um2_per_um3": {"400 to 700 nm": 12, "700 to 1350 nm": 5.4}, "mean_interband_ε2_from_800_to_2500_nm": 10}, "structure": {"cell": {"a": 11.957, "b": 3.289, "c": 10.007, "beta": 117.84}, "sites": [["Cu", "2a", 0, 0, 0], ["Nb", "4i", 0.3147, 0, 0.7085], ["S", "4i", 0.01, 0, 0.2299], ["S", "4i", 0.2135, 0, 0.1242], ["S", "4i", 0.3429, 0, 0.464]], "relaxed_in": "r²SCAN+rVV10", "starting_structure": "a calculated one from the Alexandria database"}, "ground_state": {"method": "r²SCAN+rVV10", "program": "dft", "energy_above_hull_meV_per_atom": 74, "magnetic_order": "none"}, "notes_on_the_results": {"notes": ["The free electrons' plasma energy is 1.86 eV (2.8 along b, 1.4 at 40° from a and 0.9 at 12° from c). The plasmon is given for light polarised in the direction in which the crystal conducts best. That polarisation's ε₁ first rises through zero at 1.06 eV, but with an ε₂ of 8.9 that is too damped to count as a plasmon. The lowest zero that is sharp, or has little loss, is the plasmon at 9.47 eV.", "Up to 8 eV, the mean ε₂ of the transitions between bands has local peaks of 15 at 1.0 eV, 12 at 2.2 eV and 13 at 5.0 eV. For light polarised in the direction in which the crystal conducts best, the ε₂ of the transitions between bands is already over 1 at 0.3 eV, the lowest energy that is looked at, so no onset is given. A clear window, in which it stays under 1 just above the plasmon, is looked for only where the plasmon lies under 5 eV.", "At 633 nm, by axis, ε is 10 + 7.4i along b, 11 + 7.4i nearly perpendicular to the bc plane and 12 + 10i at 8° from c. Depending on the polarisation, the reflectance runs from 31 to 43%, a contrast of 12 points.", "Between 0.5 and 5 eV, a small sphere of it in water absorbs with its most prominent peak at 1.28 eV, where its cross-section for each volume is 7.8 μm² per μm³ and ε is 0.63 + 11i for the polarisation that absorbs most. By 5 eV that cross-section has risen further, to 32. The sphere's plasmon needs ε₁ near −3.5 and a small ε₂.", "From 0.3 eV, the lowest energy that is looked at, to 0.36 eV the crystal is hyperbolic: ε₁ is negative for one polarisation and positive for another, and in both larger in size than ε₂. The loss matters least at 0.30 eV, where ε is −48 + 29i along b and 14 + 4.5i nearly perpendicular to the ab plane. Its upper end is set by the negative ε₁, and just beyond it ε is −22 + 23i along b."]}, "run_times": {"this_property": ["r²SCAN+rVV10 single point with independent-particle optics (9 atoms, 400 k-points, 102 bands, k·p interpolation between the k-points): 50 s on 16 vCPUs (Intel Xeon)."]}}